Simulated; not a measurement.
{"formula": "NiSbTe3", "space_group": "C2/m", "property": "Mössbauer parameters", "of": {"nucleus": "121Sb"}, "method": {"name": "r²SCAN+rVV10", "program": "dft", "known_error": "In our tests its isomer shifts missed 16 measured ones by 0.5 mm/s on average, and its quadrupole couplings missed 83 measured ones of various elements, three of them Sb's, by 10% in the median."}, "notes": ["The parameters are for atoms at rest. Velocities are for the γ ray of 37.13 keV. The coupling is eQVzz, for the ground level's tabulated quadrupole moment Q of −543 mb (Stone, IAEA, INDC(NDS)-0833, 2021).", "The isomer shift is against InSb, from the density at the nucleus by a straight line that is fitted to the measured shifts of 16 sites. In our tests that line put InSb itself at +0.47 mm/s, and not at zero. How well it ranks similar crystals hasn't been tested.", "Spin–orbit coupling is left out, which can move the gradients at and beside Sb and Te. In our tests it moved some heavy elements' by next to nothing, and Bi's in Bi₂Se₃ by over half."], "structure": {"cell": {"a": 11.977, "b": 3.931, "c": 11.576, "beta": 101.46}, "sites": [["Ni", "4i", 0.2206, 0, 0.1372], ["Sb", "4i", 0.0148, 0, 0.6334], ["Te", "4i", 0.1559, 0, 0.9104], ["Te", "4i", 0.3093, 0, 0.3599], ["Te", "4i", 0.4108, 0, 0.8308]], "relaxed_in": "r²SCAN+rVV10", "starting_structure": "a calculated one from the Alexandria database"}, "values": {"sites": {"Sb": {"isomer_shift_mm_per_s": -4.15, "quadrupole_coupling_mm_per_s": 5.06, "Vzz_1e21_V_per_m2": -11.5, "asymmetry": 0.57, "Vzz_axis": "towards a neighbouring Sb"}}}, "ground_state": {"method": "r²SCAN+rVV10", "program": "dft", "energy_above_hull_meV_per_atom": 100, "magnetic_order": "none"}, "notes_on_the_results": {"notes": ["By Löwdin's projections, Sb's valence shell holds 1.88 s and 2.96 p electrons, of which the p orbital along the axis of Vzz holds 1.07 electrons, and the two across it 0.95 each on average. These counts move charge from anions to cations, so they compare only between sites with like neighbours, and to about 0.03 electron. In our tests an imbalance of under 0.2 electron followed the gradient poorly. In a few test crystals an s electron was worth about −19 mm/s of shift, and a p electron +1."]}, "run_times": {"this_property": ["r²SCAN+rVV10 single point with electric field gradients, 2 runs (10 atoms): 22 s (768 k-points) and 34 s (1,568 k-points) on 16 vCPUs (AMD EPYC).", "r²SCAN+rVV10 single point (10 atoms, 400 k-points): 26 s on 16 vCPUs (AMD EPYC).", "Together these used 22 vCPU-minutes."]}}